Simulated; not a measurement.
{"formula": "Y2PdCu4Ga3", "space_group": "P-4m2", "property": "plasma frequency and Fermi velocity", "method": {"name": "r²SCAN", "program": "The DFT code and BoltzTraP2 26.3.1", "known_error": "In our tests on 28 metals, its plasma frequencies missed the measured ones by 13% in the median and were mostly too high, most of all in the magnets Fe and FeSn, at 1.7 and 2.6 times the measured."}, "notes": ["BoltzTraP2 interpolated the bands from 765 irreducible k-points. The sums over the Fermi surface are at 300 K, without spin–orbit coupling. The plasma frequency is Drude's, unscreened. All electrons are taken to have one mean free path λ, which isn't calculated. Correlations that make electrons heavier are left out."], "values": {"plasma_frequency_eV": 4.88, "rms_fermi_velocity_1e5_m_per_s": 5.18, "resistivity_times_mean_free_path_1e-16_ohm_m2": 11.7, "lowest_plasma_frequency_eV": 3.26, "highest_plasma_frequency_eV": 5.52, "resistivity_times_mean_free_path_along_best_axis_1e-16_ohm_m2": 9.23, "resistivity_times_mean_free_path_along_worst_axis_1e-16_ohm_m2": 25.7}, "structure": {"cell": {"a": 4.023, "c": 10.411}, "sites": [["Y", "2g", 0, 0.5, 0.2536], ["Pd", "1a", 0, 0, 0], ["Cu", "1c", 0.5, 0.5, 0.5], ["Cu", "1d", 0, 0, 0.5], ["Cu", "2g", 0, 0.5, 0.8561], ["Ga", "1b", 0.5, 0.5, 0], ["Ga", "2g", 0, 0.5, 0.6285]], "relaxed_in": "r²SCAN", "starting_structure": "a calculated one from the Alexandria database"}, "ground_state": {"method": "r²SCAN", "program": "dft", "energy_above_hull_meV_per_atom": 76, "magnetic_order": "none"}, "notes_on_the_results": {"notes": ["The plasma frequency is 5.52 eV in the ab plane and 3.26 along c, with a root mean square of 4.88. On their own k-mesh, these sums have 0.57 states per eV and atom at the Fermi level.", "The resistivity times λ is 9.23 × 10⁻¹⁶ Ω m² in the ab plane and 25.7 along c, with a harmonic mean of 11.7."]}, "run_times": {"this_property": ["r²SCAN single point with band energies (10 atoms, 256 k-points, bands at 56 k-points): 41 s on 4 vCPUs (Intel Xeon).", "r²SCAN single point with band energies, 6 runs (10 atoms, 256 k-points): from 18 s (bands at 135 k-points) to 63 s (bands at 320 k-points) on 16 vCPUs, summing to 3.4 min.", "BoltzTraP2, band interpolation and Boltzmann transport, 4 runs (10 atoms, 9 bands): from 6 s (135 irreducible k-points) to 15 s (765 irreducible k-points) on 4 vCPUs (AMD EPYC), summing to 41 s.", "Together these used 60 vCPU-minutes."]}}